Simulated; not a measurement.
{"formula": "La3MnBi5", "space_group": "P6_3/mcm", "property": "magnetocrystalline anisotropy and orbital moments", "method": {"name": "r²SCAN with spin–orbit coupling, in the projected form, by second variation, summed by tetrahedra, without the spins' canting", "program": "dft", "known_error": "On 20 ferromagnetic metals in our tests, given their measured structures and orders, it had the measured easy direction for 16 and the anisotropy constant within a factor of two for 10, but another order can reverse its sign. r²SCAN has no unique form for spins that can tilt. On 60 random magnets with small cells, in the DFT code but with smearing, older PAW data and coarser k-meshes, the spin–orbit part in its multicollinear form, which we trust less, differed from the projected form's by a median of 21%, and had the other sign for 6."}, "notes": ["With so heavy an element, second variation can be a third off a self-consistent result.", "The anisotropy is for 0 K, and includes the dipolar energy. We haven't tested the orbital moments against measurements.", "An element's sites are numbered as they come in the structure.", "The remaining notes are on the crystal's structure and ground state.", "r²SCAN+rVV10 can give a metal moments that are too large, or that the real one lacks, and can choose the wrong order."], "structure": {"cell": {"a": 9.745, "c": 6.511}, "sites": [["La", "6g", 0.3787, 0, 0.25], ["Mn", "2b", 0, 0, 0], ["Bi", "4d", "1/3", "2/3", 0], ["Bi", "6g", 0.7466, 0, 0.25]], "relaxed_in": "r²SCAN+rVV10", "starting_structure": "a measured one from the Crystallography Open Database"}, "values": {"anisotropy_constant_MJ_per_m3": -4.58, "anisotropy_energy_meV_per_magnetic_atom": -7.7, "easy_plane_at_right_angles_to": "c", "direction_is_clear_of_the_k_point_error": true, "spin_magnetisation_T": 0.16, "orbital_moments_μB": {"spins along c": {"Mn": 0.101, "Bi1": 0.021, "Bi2": 0.041}, "spins along a": {"Mn": 0.096, "Bi1": 0.006, "Bi2": 0.046}}}, "ground_state": {"method": "r²SCAN+rVV10", "program": "dft", "energy_above_hull_meV_per_atom": 39, "magnetic_order": "ferromagnetic"}, "notes_on_the_results": {"notes": ["Spin–orbit coupling is added to the collinear state by second variation. In r²SCAN the spin moments within atomic spheres are Mn 4.16, Bi1 −0.06, Bi2 −0.08 μB.", "The spins lie in the plane at right angles to c. Along c they cost 7.65 meV per magnetic atom more, so K = −4.58 MJ/m³, to within about 0.21 from the k-points and how they are summed.", "In meV per magnetic atom, the energy along a less that along c is made of −7.05 from spin–orbit coupling in second variation with smearing, −0.69 from removing the smearing and +0.09 from the dipolar fields between the atoms (without a sample's shape). Half the change in each element's spin–orbit energy is La −0.29, Mn +0.18, Bi −3.38. That splits what two elements cause together equally between them, and would add up to the first part if second order were exact. Here the shares add up to −3.49, which is far from it, so they are at best a rough guide to which element causes the anisotropy.", "Orbital moments are means over a site's atoms, projected on orthogonalised (Löwdin) atomic orbitals, in second variation, and positive where parallel to the atom's spin.", "The anisotropy field 2|K|/M would be 71.6 T, but no field, magnetic hardness or energy product is given as a value where μ₀M is under 0.2 T.", "The dipolar part is summed over the spin density of the run without spin–orbit coupling. It leaves out each atom's field on itself, taking an atom to be all the points that lie nearest to it.", "In its projected form, r²SCAN sees the spin density only along the direction that is being tested, so a tilt of the spins away from that direction has no exchange field. Symmetry lets the spins cant when they lie along some of these directions. The projected form leaves out the energy of that canting, which can exceed the whole anisotropy, and reverse its sign.", "By the DFT code's own check, second variation's spin–orbit part may be off even in sign, through terms of higher order in the coupling or too coarse a k-mesh.", "The finest k-mesh has 2,592 points. The directions' energies are summed on it by tetrahedra, which have no smearing but converge more slowly with the k-mesh. The density, the spin and orbital moments and the elements' shares have a Gaussian smearing of 0.1 eV. The PAW data and the cutoff, of 528 eV, are the defaults of the DFT code."]}, "run_times": {"this_property": ["r²SCAN single point (18 atoms, 96 k-points, spin-polarised): 56 s on 8 vCPUs (Intel Xeon).", "NumPy and SciPy, dipolar sum over the spin density: 23 s on 8 vCPUs (Intel Xeon).", "r²SCAN single point with force-theorem magnetic anisotropy, continued from the converged state, 2 runs (18 atoms, 96 k-points, spin-polarised): 7.2 min (768-point k-mesh for the non-self-consistent bands) and 15 min (2,592-point k-mesh for the non-self-consistent bands) on 8 vCPUs (Intel Xeon).", "Together these used 3.1 vCPU-hours."]}}